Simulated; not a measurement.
{"formula": "CaMnOsP2", "space_group": "I-4m2", "property": "magnetic ground state among collinear orders", "method": {"name": "r²SCAN", "program": "dft", "known_error": "On metals of V to Ni other than oxides and halides in our tests, it told rightly whether a magnet has a net moment or is an antiferromagnet in 82 of 96, made strong magnets' net moments 14% too large on average, and gave moments to 13 of 22 that have no magnetic order. Its competing phases and elements may have used any of our builds. Put on one zero, their energies agreed within 0.13 meV per atom in nine of ten, but about one magnetic run in fifty ended in another state."}, "notes": ["The moments are spins alone, and a site's is that within a sphere whose radius is about 0.4 of its atom's shortest bond.", "The values with spin–orbit coupling rest on a further run, with no atom moved and the spins started along c. All the others leave it out.", "Plain r²SCAN's moments in the antiferromagnetic metals that we tested were about right where the measured ones are large, but 1 to 2 μB too high where those are about 2 μB or less. Plain r²SCAN also gives moments, small or large, to many metals that have no magnetic order."], "caution": "Some of these results are doubtful; see the notes after them.", "values": {"magnetic_order": "antiferromagnetic", "kind_of_order_is_decided_in_this_method": true, "net_moment_μB_per_formula_unit": 0.0, "site_moments_μB": {"Mn": [2.9, -2.9], "P": [0.04, -0.04, 0.0]}, "with_spin_orbit": {"sizes_of_spin_moments_μB": {"Mn": 2.89}}, "without_it_on_the_same_k_points": {"sizes_of_spin_moments_μB": {"Mn": 2.9}}, "list_of_orders": [{"order": "the ground state's order (spins opposed in half of the Mn–Mn pairs at 3.94 Å and half at 5.75 Å)", "energy_meV_per_magnetic_atom": -106}, {"order": "spins opposed in all of the Mn–Mn pairs at 3.94 Å and half at 5.75 Å", "energy_meV_per_magnetic_atom": -76}, {"order": "spins opposed in none of the Mn–Mn pairs at 3.94 Å and all at 5.75 Å", "energy_meV_per_magnetic_atom": -14.5}, {"order": "parallel spins", "energy_meV_per_magnetic_atom": 0}]}, "structure": {"cell": {"a": 3.949, "c": 10.101}, "sites": [["Ca", "2a", 0, 0, 0], ["Mn", "2c", 0, 0.5, 0.25], ["Os", "2d", 0, 0.5, 0.75], ["P", "4e", 0, 0, 0.3773]], "relaxed_in": "r²SCAN", "starting_structure": "a calculated one from the Open Quantum Materials Database"}, "ground_state": {"method": "r²SCAN", "program": "dft", "energy_above_hull_meV_per_atom": 88}, "notes_on_the_results": {"notes": ["By their coarse meshes of k-points, the list's energies can be several meV off.", "Spins are opposed in half of the Mn–Mn pairs at 3.95 Å and in all at 5.59 Å. The spins form alternating (101) layers, 3.7 Å apart.", "This is the lowest state found from nine collinear starts. The list's distances and energies, per Mn, are from rougher runs with fewer k-points, on the structure relaxed from parallel spins. With the two compared states relaxed and with the full k-points, this state lies 113 meV per Mn below parallel spins. The list leaves out the state without moments, which lies at +674."]}}